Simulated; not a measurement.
{"material": "amorphous Ge₃₁Ga₁₂Se₄₃.₃Te₁₃.₇", "family": "chalcogenide glasses", "design": {"Ge": 31, "As": 0, "Sb": 0, "Si": 0, "Ga": 12, "chalcogens": {"Se": 76, "Te": 24}}, "nominal_atomic_percent": {"Ge": 31, "Ga": 12, "Se": 43.32, "Te": 13.68}, "method": "A learned potential (a NEP fitted to r²SCAN-D3) cooled 16 melts of about 400 atoms from 1400 K at 0.5 K/ps in LAMMPS. The melts were cooled under 0.1 GPa, which was then released. The densities and neighbours are the potential's, at 300 K, over the 16 that stayed amorphous. The mean coordination counts an atom's neighbours, which lie within 1.18 times the sum of the covalent radii. The neighbours are counted in the same way. The rest are means over small cells, which the potential quenched faster. r²SCAN-D3 in the DFT code relaxed the atoms without spin, in a cell whose volume the potential had set, and HSE06 was run on the result. A gap lies between a cell's highest filled and lowest empty levels at Γ. The gap without tail states leaves about four orbitals per hundred atoms out of each band. The formation energy is from the elements' crystals, with no correction. The quench is many orders of magnitude faster than any real melt's, and the glass has no hydrogen or pores, so a deposited film may be denser or lighter. This composition may crystallise or unmix when it is really melted. In tests r²SCAN-D3 lowered the potential's resting cells by 20 to 75 meV/atom, so the potential's structures are approximate.", "check_against_measurements": {"summary": "This method's density was compared with 44 bulk chalcogenide glasses. It was 5% low on average and 12% low at worst, and a change between any two was off by 4.4% (root mean square). Between like glasses of one series it did no better than keeping the volume of an atom constant. The error follows the composition, for a reason that is unchecked. Ge–As–Se glasses with at most 25% Ge and at least 60% Se were 6 to 10% too light and GeS₂ 12%, while selenides with 33 to 40% Ge were within 2%, glasses with Ga within about 3%, and tellurides 0 to 5% too light. The number density is the same quantity over the known mean mass, so it has the same errors. No deposited film was compared, and nor was any gap, formation energy or coordination number.", "properties": {"density": {"bar": "met", "least_change_taken_as_resolved": "13%"}, "number density": {"bar": "met", "least_change_taken_as_resolved": "13%"}}}, "density_g_per_cm3": {"mean": 4.787, "standard_error": 0.008}, "atoms_per_nm3": {"mean": 34.921, "standard_error": 0.054}, "mean_coordination": {"mean": 2.997, "standard_error": 0.006}, "formation_energy_ev_per_atom": {"mean": -0.228, "standard_error": 0.005}, "r2scan_gap_ev": {"mean": 0.732, "standard_error": 0.136}, "r2scan_gap_without_tail_states_ev": {"mean": 1.467, "standard_error": 0.045}, "hse06_gap_ev": {"mean": 1.05, "standard_error": 0.164}, "hse06_gap_without_tail_states_ev": {"mean": 1.885, "standard_error": 0.05}, "each_glass_density_g_per_cm3": [4.785, 4.82, 4.732, 4.786, 4.846, 4.788, 4.759, 4.794, 4.747, 4.758, 4.768, 4.824, 4.77, 4.798, 4.798, 4.82], "neighbours": {"Ga": {"Ga": {"number": 0.008, "distance_angstrom": 2.858}, "Ge": {"number": 0.051, "distance_angstrom": 2.495}, "Se": {"number": 3.32, "distance_angstrom": 2.445}, "Te": {"number": 0.632, "distance_angstrom": 2.651}}, "Ge": {"Ga": {"number": 0.02, "distance_angstrom": 2.495}, "Ge": {"number": 0.555, "distance_angstrom": 2.566}, "Se": {"number": 2.149, "distance_angstrom": 2.491}, "Te": {"number": 0.839, "distance_angstrom": 2.727}}, "Se": {"Ga": {"number": 0.92, "distance_angstrom": 2.445}, "Ge": {"number": 1.537, "distance_angstrom": 2.491}, "Te": {"number": 0.002, "distance_angstrom": 2.702}}, "Te": {"Ga": {"number": 0.554, "distance_angstrom": 2.651}, "Ge": {"number": 1.901, "distance_angstrom": 2.727}, "Se": {"number": 0.006, "distance_angstrom": 2.702}, "Te": {"number": 0.068, "distance_angstrom": 2.831}}}, "small_cells": {"asked": 6, "relaxed": 6, "with_hse06": 6, "whose_relaxation_ended_early": 0, "with_crystalline_order": 0}, "run_times": ["a learned potential's quench at 0.5 K/ps in LAMMPS, 4 melts to a run, 4 runs (399 to 401 atoms): 6,704 to 8,251 s each on 4 vCPUs (AMD EPYC).", "a learned potential's quench of 6 small cells in LAMMPS (81 atoms): 378 s on 4 vCPUs (AMD EPYC).", "r²SCAN-D3 relaxation, 6 runs (78 to 81 atoms): 51 to 301 s each on 16 vCPUs (AMD EPYC, Intel Xeon).", "r²SCAN-D3 single point, 6 runs (78 to 81 atoms): 9 to 19 s each on 16 vCPUs (AMD EPYC, Intel Xeon).", "HSE06 single point, 6 runs (78 to 81 atoms): 35 to 91 s each on 16 vCPUs (AMD EPYC, Intel Xeon)."]}